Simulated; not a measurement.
{"formula": "Hf3Ge2", "space_group": "P4/mbm", "property": "relaxed structure and ground state", "method": {"name": "AM05", "program": "VASP 6.6.1", "in_general": "The crystal is relaxed with density functional theory in VASP, a plane-wave PAW code, using AM05, a GGA functional, with spin. DFT starts from a learned potential's guess (PET-MAD or PET-OMat) where that lies near the starting structure, and from the starting structure too where the guess goes far. A few collinear magnetic orders are tried wherever a moment survives, and the relaxation keeps the starting symmetry unless such an order lowers it. All this is at 0 K, for perfectly ordered crystals, without zero-point energy, spin–orbit coupling, a Hubbard U or long-range dispersion forces. VASP gives the energies, forces and stresses, and our own optimiser moves the atoms and the cell, with the stress corrected for the finite cutoff."}, "structure": {"cell": {"a": 7.078, "c": 3.645}, "sites": [["Hf", "2a", 0, 0, 0], ["Hf", "4h", 0.1705, 0.6705, 0.5], ["Ge", "4g", 0.3699, 0.8699, 0]], "relaxed_in": "AM05", "starting_structure": "a calculated one from the Materials Project", "before_relaxation": {"space_group": "P4/mbm", "cell": {"a": 7.1, "c": 3.701}, "sites": [["Hf", "2a", 0, 0, 0], ["Hf", "4h", 0.17, 0.67, 0.5], ["Ge", "4g", 0.3695, 0.8695, 0]]}}, "values": {"volume_Å3_per_atom": 18.26, "density_g_per_cm3": 12.38, "formation_energy_eV_per_atom": -0.776, "band_gap_eV": 0.0, "magnetic_order": "none"}, "notes_on_the_results": {"notes": ["Relaxed Hf₃Ge₂: space group P4/mbm, 10 atoms in the primitive cell, 18.26 Å³ per atom, 12.38 g/cm³", "Neighbours: Hf1 has 4 Ge at 2.78 Å and 10 Hf (8 at 3.20 and 2 at 3.65 Å). Hf2 has 6 Ge (2 at 2.70 and 4 at 2.82 Å) and 5 Hf (4 at 3.20 and 1 at 3.41 Å). Ge has 1 Ge at 2.60 Å and 8 Hf (2 at 2.70, 2 at 2.78 and 4 at 2.82 Å).", "Formation energy: −0.776 eV per atom, from hcp Hf (space group P6_3/mmc) and Ge (space group Fd-3m).", "Magnetism: no moments. No lower state came from starting with parallel spins.", "Band gap (AM05): none, so it is a metal. The density of states at the Fermi level, averaged over about 0.1 eV, is 0.68 per eV per atom."]}, "run_times": {"this_calculation": ["VASP, AM05 single point, 4 runs (10 atoms): from 41 s (24 k-points, spin-polarised, light settings) to 62 s (252 k-points) on 16 vCPUs, summing to 3.6 min.", "The learned potential PET-OMat, finite-difference Hessian to precondition DFT's relaxation, 2 runs (10 atoms): 9 s each on 4 vCPUs (AMD EPYC).", "VASP, AM05 relaxation, 2 runs (10 atoms): 2.2 min (108 k-points, 4 steps) and 6.0 min (252 k-points, 3 steps) on 16 vCPUs.", "VASP, AM05 single point with band energies (10 atoms, 224 k-points, bands at 74 k-points): 4.8 min on 16 vCPUs (Intel Xeon).", "Together these used 4.4 vCPU-hours."]}}